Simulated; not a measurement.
{"formula": "Tl2InVBr6", "space_group": "P-1", "property": "electric field gradients and quadrupole couplings", "method": {"name": "r²SCAN+U+rVV10 (U = 1 eV on V)", "program": "dft", "known_error": "In our tests on 74 crystals, none a known magnet or with a U, 83 quadrupole couplings lay typically 10% from the measured ones, but small ones can be far off, and in four salts with nearly degenerate d orbitals Fe's Mössbauer splittings were mostly 1.6 to 3 times too large."}, "notes": ["The gradients are for atoms at rest. Vzz is the tensor's principal value of largest size. A coupling is the size of eQVzz/h, for the isotope's tabulated quadrupole moment Q (Stone, IAEA, INDC(NDS)-0833, 2021). A site's number counts its element's sites in the structure's order.", "Spin–orbit coupling is left out, which can move the gradients at and beside Tl and In. In our tests it moved some heavy elements' by next to nothing, and Bi's in Bi₂Se₃ by over half.", "We haven't compared a gradient at Tl with measurement, so the known error doesn't cover it.", "The gradients are those of the magnetic state, whose order, uneven filling of the orbitals or slight distortion can give a site a gradient or an asymmetry that the structure's symmetry forbids. Where it makes a site's atoms differ, the largest is given. An NQR line leaves out the hyperfine field of that order, which would split it.", "The remaining notes are on the crystal's structure and ground state.", "In our tests on five chlorides and bromides, the gap in r²SCAN with a U was up to 1.5 eV too narrow.", "r²SCAN+U+rVV10 can choose the wrong magnetic order, or give one to a crystal that really has none.", "With a U, an order of the d orbitals can distort a crystal far more than it really does."], "caution": "The crystal's structure or ground state is in some doubt; see the notes after the results.", "values": {"sites": {"Tl": {"Vzz_1e21_V_per_m2": 3.28, "asymmetry": 0.29}, "In": {"Vzz_1e21_V_per_m2": 3.27, "asymmetry": 0.1, "isotope": "115In", "quadrupole_coupling_size_MHz": 61.0, "highest_NQR_line_MHz": 10.2}, "V": {"Vzz_1e21_V_per_m2": 6.69, "asymmetry": 0.47, "isotope": "51V", "quadrupole_coupling_size_MHz": 8.41, "highest_NQR_line_MHz": 1.76}, "Br1": {"Vzz_1e21_V_per_m2": 17.7, "asymmetry": 0.07, "Vzz_axis": "towards a neighbouring V", "isotope": "79Br", "quadrupole_coupling_size_MHz": 132, "highest_NQR_line_MHz": 66.2}, "Br2": {"Vzz_1e21_V_per_m2": 18.2, "asymmetry": 0.23, "Vzz_axis": "towards a neighbouring V", "isotope": "79Br", "quadrupole_coupling_size_MHz": 136, "highest_NQR_line_MHz": 68.6}, "Br3": {"Vzz_1e21_V_per_m2": 18.4, "asymmetry": 0.19, "Vzz_axis": "towards a neighbouring V", "isotope": "79Br", "quadrupole_coupling_size_MHz": 138, "highest_NQR_line_MHz": 69.2}}}, "structure": {"cell": {"a": 7.239, "b": 7.323, "c": 7.355, "alpha": 67.32, "beta": 67.41, "gamma": 67.77}, "sites": [["Tl", "2i", 0.2501, 0.257, 0.2525], ["In", "1a", 0, 0, 0], ["V", "1h", 0.5, 0.5, 0.5], ["Br", "2i", 0.1821, 0.6871, 0.3636], ["Br", "2i", 0.3041, 0.6332, 0.8174], ["Br", "2i", 0.3696, 0.18, 0.6877]], "relaxed_in": "r²SCAN+U+rVV10 (U = 1 eV on V)", "starting_structure": "a calculated one from the Alexandria database"}, "ground_state": {"method": "r²SCAN+U+rVV10", "program": "dft", "energy_above_hull_meV_per_atom": 117, "magnetic_order": "antiferromagnetic"}, "notes_on_the_results": {"notes": ["By Löwdin's projections, Br1's p orbital along the axis of Vzz holds 1.70 electrons, and the two across it 1.84 each on average; Br2's p orbital along the axis of Vzz holds 1.70 electrons, and the two across it 1.85 each on average; Br3's p orbital along the axis of Vzz holds 1.69 electrons, and the two across it 1.85 each on average. These counts move charge from anions to cations, so they compare only between sites with like neighbours, and to about 0.03 electron. In our tests an imbalance of under 0.2 electron followed the gradient poorly.", "The remaining notes are on the crystal's structure and ground state.", "The crystal's relaxation began in space group R3 with 10 atoms in the primitive cell, and didn't keep that symmetry.", "The spins lie 7.2 Å or more apart and hardly couple, so they would be paramagnetic at all but the lowest temperatures.", "The electrons with a U may settle in several states, and this is the lowest that a search found in this cell."]}, "run_times": {"this_property": ["r²SCAN+U+rVV10 single point with electric field gradients (20 atoms, 72 k-points, spin-polarised): 89 s on 16 vCPUs (Intel Xeon).", "r²SCAN+U+rVV10 single point (20 atoms, 72 k-points, spin-polarised): 1.8 min on 16 vCPUs (Intel Xeon).", "Together these used 53 vCPU-minutes."]}}